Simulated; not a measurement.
{"material": "amorphous Sn₄₅Al₂₈In₂₇ oxide", "family": "amorphous oxide semiconductors", "design": {"base": "Sn", "second": "Al", "second_percent": 28, "third": "In", "third_percent": 27, "fourth": null, "fourth_percent": 0}, "nominal_atomic_percent": {"Al": 10.28, "In": 9.91, "O": 63.3, "Sn": 16.51}, "method": "One cell of this glass, which learned potentials quenched from the melt and DFT then relaxed. One cell's values scatter about the glass's. Springs kept the hot anions from pairing. So fast a quench leaves more disorder than a real glass has, and the composition may really crystallise or unmix. VASP then calculated the cells in r²SCAN+rVV10 at one k-point, without spin. A cell counts as relaxed if no force is over 0.15 eV/Å. A learned potential proposes how the ions follow a strain or a field, and directions in which it slides are pinned. That can leave one cell's modulus a fifth too high. The moduli are Voigt's averages, an upper bound. Neighbours are counted within 1.32 times the cation's usual distance to its three nearest anions, and their means are over the cations. The mean bond length averages each kind of bond's median. The formation energy is from the elements' crystals and molecules, whose runs had their own cutoff and k-meshes, with no correction. The electrons' responses are plain r²SCAN's. ε∞ is from our DFT code, by perturbation theory on a 3×3×3 mesh, with the cells as VASP had relaxed them. The ions' part of κ is VASP's, with Born charges from a finite field at one k-point. The spectrum is VASP's, of independent electrons on a 3×3×3 mesh, with the empty bands raised by HSE06's shift. Tauc's line is fitted where α is 30,000 to 200,000 per cm, and no gap is given where it ends well below the cells' lowest transitions. The index is at 633 nm, from our DFT code's ε∞, with that spectrum's dispersion.", "check_against_measurements": {"summary": "Against measurements on dense films and bulk glasses of oxides and oxynitrides, this method's mean error, and its root-mean-square error in a change, were: density 1% low and 5% (45 cases); Young's modulus 18% low and 21% (29 cases); index 1% high and 3% (34 cases); dielectric constant κ 3% low and 37% (76 cases); Tauc gap 13% low and 23% (31 cases, and 1 with no value). Over amorphous materials of all sorts, they were 1% high and 2% for 50 bond lengths, and 1% high and 13% for 53 coordination numbers. No formation energy or thermal conductivity was compared. Those cases had ε∞ from VASP's finite field at one k-point, so the index and κ with our DFT code's ε∞ haven't been compared with measurements.", "properties": {"density": {"bar": "met", "least_change_taken_as_resolved": "12%"}, "Young's modulus": {"bar": "missed, with an error in a change of 21% (23% among films), against a bar of 11% and 64% for predicting no change", "least_change_taken_as_resolved": "26%"}, "refractive index": {"bar": "missed, with an error in a change of 4.1% among films, against a bar of 3.5% and 19% for predicting no change", "least_change_taken_as_resolved": "7%"}, "dielectric constant κ": {"bar": "missed, with an error in a change of 37% (45% among films), against a bar of 15% and 90% for predicting no change", "least_change_taken_as_resolved": "57%"}, "mean bond length": {"bar": "missed, with an error in a change of 2.7% among films, against a bar of 2% and 22% for predicting no change", "least_change_taken_as_resolved": "4%"}, "mean coordination number": {"bar": "missed, with an error in a change of 13% (15% among films), against a bar of 10% and 69% for predicting no change", "least_change_taken_as_resolved": "17%"}}}, "atoms_in_the_cell": {"Al": 10, "In": 10, "O": 62, "Sn": 16}, "density_g_per_cm3": 5.811, "youngs_modulus_gpa": 128.291, "mean_coordination": 5.472, "mean_bond_length_angstrom": 2.03, "formation_energy_ev_per_atom": -2.113, "static_dielectric_constant": 13.099, "refractive_index": 2.01, "tauc_gap_ev": 2.705, "bulk_modulus_gpa": 115.826, "shear_modulus_gpa": 48.765, "electronic_dielectric_constant": 3.881, "hse06_gap_between_levels_at_gamma_ev": 2.597, "failures": [], "structure_from_the_learned_potential": {"cubic_cell_side_angstrom": 10.73, "positions_angstrom": {"Al": [[9.547, 5.467, 0.284], [5.139, 1.411, 0.358], [6.825, 7.143, 10.641], [5.61, 1.237, 3.036], [1.994, 5.064, 4.954], [6.825, 2.168, 8.659], [3.737, 5.602, 7.865], [1.337, 2.115, 5.684], [10.614, 10.351, 10.227], [1.692, 5.579, 1.76]], "In": [[5.81, 8.936, 4.506], [8.588, 9.206, 2.393], [1.222, 8.053, 0.794], [0.603, 2.699, 10.635], [3.682, 10.61, 6.057], [2.93, 3.102, 2.664], [1.437, 8.105, 7.793], [6.771, 3.744, 1.636], [9.978, 3.921, 3.121], [9.254, 0.769, 7.802]], "O": [[6.136, 6.963, 4.962], [4.129, 4.632, 9.305], [6.431, 2.416, 10.394], [6.91, 8.051, 8.857], [8.722, 4.492, 1.52], [7.146, 8.54, 1.056], [8.454, 6.601, 10.185], [8.364, 2.746, 7.892], [1.942, 3.848, 1.006], [3.708, 5.273, 2.1], [1.991, 7.282, 2.58], [5.25, 10.352, 10.288], [5.04, 7.559, 10.536], [0.032, 6.265, 1.251], [1.211, 4.695, 3.33], [1.635, 3.265, 8.752], [8.567, 10.67, 5.94], [6.018, 4.36, 3.757], [6.186, 5.515, 0.613], [8.178, 7.324, 6.766], [9.565, 0.149, 3.427], [5.604, 9.633, 6.46], [1.302, 9.354, 9.574], [1.151, 3.866, 6.041], [4.834, 2.541, 1.823], [1.415, 0.617, 0.586], [6.94, 10.357, 3.56], [10.323, 8.445, 6.693], [4.805, 1.449, 4.586], [5.345, 2.26, 7.661], [2.822, 1.677, 6.642], [3.637, 1.662, 10.043], [7.055, 2.467, 5.557], [3.916, 4.231, 6.827], [5.001, 0.185, 1.802], [9.684, 5.239, 7.012], [10.256, 4.364, 9.837], [9.537, 2.652, 4.807], [5.172, 7.731, 2.757], [10.363, 1.2, 9.526], [8.857, 5.193, 4.53], [4.673, 7.025, 7.731], [2.314, 6.359, 0.1], [9.287, 8.32, 4.179], [0.929, 6.626, 5.173], [3.07, 9.229, 0.874], [0.027, 6.914, 8.873], [3.488, 3.962, 4.448], [6.624, 4.709, 6.694], [3.736, 10.007, 8.252], [7.204, 0.441, 8.505], [9.409, 9.639, 9.104], [3.822, 9.499, 4.25], [3.337, 6.432, 4.88], [0.282, 0.788, 6.305], [1.676, 1.744, 3.876], [10.433, 2.252, 1.838], [1.029, 9.707, 3.766], [2.117, 9.094, 6.153], [10.33, 9.561, 1.122], [7.213, 1.996, 2.766], [2.093, 6.092, 7.698]], "Sn": [[8.116, 1.208, 4.406], [3.515, 2.774, 8.281], [10.34, 9.886, 5.251], [4.191, 5.75, 0.212], [0.627, 0.598, 2.511], [0.545, 4.874, 8.157], [8.435, 3.867, 6.148], [4.842, 5.935, 3.657], [5.816, 9.757, 8.429], [9.696, 6.762, 5.427], [9.01, 7.81, 8.56], [5.177, 3.252, 5.511], [2.965, 10.472, 10.06], [2.294, 8.135, 4.336], [5.057, 9.008, 1.233], [6.354, 6.654, 6.892]]}}, "structure_relaxed_by_dft": {"cubic_cell_side_angstrom": 10.719, "positions_angstrom": {"Al": [[9.528, 5.46, 0.296], [5.134, 1.406, 0.354], [6.818, 7.131, 10.626], [5.62, 1.2, 3.039], [1.987, 5.057, 4.954], [6.819, 2.166, 8.643], [3.732, 5.604, 7.843], [1.331, 2.118, 5.684], [10.587, 10.336, 10.215], [1.696, 5.569, 1.763]], "In": [[5.805, 8.915, 4.495], [8.576, 9.199, 2.39], [1.212, 8.035, 0.778], [0.601, 2.695, 10.63], [3.677, 10.605, 6.038], [2.939, 3.085, 2.661], [1.46, 8.113, 7.783], [6.761, 3.733, 1.626], [9.97, 3.923, 3.126], [9.246, 0.763, 7.791]], "O": [[6.124, 6.945, 4.968], [4.127, 4.63, 9.282], [6.427, 2.407, 10.376], [6.9, 8.042, 8.846], [8.702, 4.495, 1.535], [7.134, 8.526, 1.063], [8.446, 6.594, 10.173], [8.361, 2.742, 7.88], [1.95, 3.841, 1.003], [3.709, 5.262, 2.094], [1.993, 7.279, 2.565], [5.248, 10.345, 10.275], [5.033, 7.547, 10.52], [0.031, 6.252, 1.255], [1.213, 4.69, 3.328], [1.633, 3.271, 8.751], [8.553, 10.652, 5.93], [6.018, 4.347, 3.759], [6.186, 5.495, 0.586], [8.175, 7.321, 6.76], [9.549, 0.15, 3.416], [5.597, 9.626, 6.447], [1.289, 9.359, 9.555], [1.147, 3.864, 6.038], [4.84, 2.534, 1.819], [1.429, 0.62, 0.6], [6.901, 10.371, 3.554], [10.323, 8.439, 6.692], [4.797, 1.445, 4.582], [5.335, 2.247, 7.651], [2.81, 1.672, 6.644], [3.634, 1.66, 10.025], [7.049, 2.471, 5.551], [3.92, 4.23, 6.811], [4.973, 0.182, 1.796], [9.683, 5.243, 7.019], [10.234, 4.359, 9.839], [9.537, 2.652, 4.816], [5.171, 7.705, 2.748], [10.344, 1.202, 9.527], [8.843, 5.192, 4.531], [4.656, 7.035, 7.711], [2.311, 6.347, 0.092], [9.267, 8.31, 4.172], [0.926, 6.621, 5.158], [3.063, 9.198, 0.855], [0.047, 6.925, 8.888], [3.487, 3.963, 4.438], [6.633, 4.711, 6.718], [3.714, 9.981, 8.244], [7.195, 0.44, 8.481], [9.386, 9.63, 9.094], [3.823, 9.49, 4.223], [3.329, 6.427, 4.88], [0.281, 0.784, 6.304], [1.679, 1.734, 3.883], [10.426, 2.252, 1.849], [1.026, 9.697, 3.758], [2.115, 9.097, 6.132], [10.31, 9.549, 1.116], [7.213, 1.993, 2.758], [2.091, 6.091, 7.679]], "Sn": [[8.112, 1.214, 4.404], [3.51, 2.776, 8.268], [10.328, 9.875, 5.248], [4.187, 5.738, 0.206], [0.63, 0.596, 2.513], [0.546, 4.889, 8.177], [8.43, 3.871, 6.148], [4.833, 5.916, 3.66], [5.804, 9.747, 8.417], [9.687, 6.76, 5.424], [9.01, 7.801, 8.553], [5.172, 3.244, 5.499], [2.953, 10.462, 10.051], [2.295, 8.128, 4.322], [5.044, 8.992, 1.233], [6.351, 6.653, 6.898]]}}, "run_times": ["r²SCAN response to a field in our DFT code, 4 runs (98 to 101 atoms): 25 to 28 s each on one H100."]}